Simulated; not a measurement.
{"formula": "Y3SnSe2", "space_group": "C2/c", "property": "Bader charges", "method": {"name": "r²SCAN+rVV10, with Bader's analysis of the density", "program": "our DFT code", "known_error": "In our tests on over 100 crystals, our DFT code's and VASP's mean charges of an element differed by 0.01 e in the median, and by about 0.3 e at most, in perchlorates, where our DFT code's match a calculation with all the electrons."}, "notes": ["A Bader charge is not an oxidation state: in a salt it's usually smaller, and in an alloy it also counts how the atoms share the space.", "Our own script averages the atoms' charges, and gives any maximum of the density on a bond between two like atoms of a non-metal or metalloid to those atoms.", "Electrons between the atoms, as in an electride, count as an atom's unless the density has a maximum there.", "The values leave out spin–orbit coupling."], "values": {"mean_charges_e": {"Y": 1.71, "Sn": -2.0, "Se": -1.57}, "mean_basin_volumes_Å3": {"Y": 16.5, "Sn": 40.0, "Se": 32.8}}, "structure": {"cell": {"a": 7.246, "b": 12.54, "c": 7.246, "beta": 109.45}, "sites": [["Y", "4c", 0.25, 0.25, 0], ["Y", "8f", 0.2438, 0.0851, 0.498], ["Sn", "4e", 0, 0.5822, 0.25], ["Se", "4e", 0, 0.2509, 0.25], ["Se", "4e", 0, 0.9167, 0.25]], "relaxed_in": "r²SCAN+rVV10", "starting_structure": "a calculated one from the Alexandria database"}, "ground_state": {"method": "r²SCAN+rVV10", "program": "our DFT code", "energy_above_hull_meV_per_atom": 0, "magnetic_order": "none"}, "run_times": {"this_property": ["Our DFT code, r²SCAN+rVV10 single point with Bader charges (12 atoms, 288 k-points): 20 s on 16 vCPUs (AMD EPYC)."]}}